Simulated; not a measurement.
{"formula": "La3CuSiSe7", "space_group": "P6_3", "property": "point defect", "of": {"defect": "Cu on Si's site"}, "method": {"name": "HSE06 supercell at one k-point, with the atoms held where r²SCAN+rVV10 left them after a search in PBEsol, and corrected for its size", "program": "VASP 6.6.1, with our DFT code for the band gap and the permittivities, and pydefect 0.10.1 for the correction", "known_error": "This sort of defect wasn't checked systematically, but donors' levels deeper than 0.1 eV were 0.3 eV from measured ones on average, and anion vacancies' 0.5 eV; it binds localised holes less deeply than our study in r²SCAN, by up to 2 eV in the widest gaps."}, "notes": ["Charges from +3 to −3 were calculated, in a supercell of 48 atoms whose images lie 10.7 Å apart. There, at one mean-value k-point, away from Γ, VASP relaxed 21 defect structures with PBEsol, and then, with r²SCAN+rVV10, the best at each charge that the defect held. A relaxation stops, often at its first step in the second functional, once it is predicted to gain under 4 meV more in the first or 8 meV in the second, and that gain is counted. One that runs out of steps may have up to 50 meV left. The size correction (after Kumagai and Oba) uses a static permittivity of 14.6 to 15.7 by axis.", "Each charge's spin was chosen at a k-point that splits degenerate levels, and in PBEsol unless another came close there, so a higher one may be the true one. Only the nearest neighbours are listed, so longer bonds may be left out.", "The remaining notes are on the crystal's structure and ground state.", "r²SCAN+rVV10 puts Cu's and Ag's filled d levels too high, so such a compound's gap is typically 0.6 to 1.1 eV too narrow, and can close."], "caution": "Some of these results are doubtful; see the notes after them.", "values": {"host_band_gap_eV": 2.27, "stable_charges": [0, -1, -2, -3], "further_charges_may_be_stable": true, "transition_levels": [{"charges": "0/-1", "above_valence_band_eV": 0.32, "below_conduction_band_eV": 1.96}, {"charges": "-1/-2", "above_valence_band_eV": 0.79, "below_conduction_band_eV": 1.49}, {"charges": "-2/-3", "above_valence_band_eV": 1.34, "below_conduction_band_eV": 0.93}]}, "structure": {"cell": {"a": 10.713, "c": 6.099}, "sites": [["La", "6c", 0.1281, 0.3565, 0], ["Cu", "2a", 0, 0, 0.4748], ["Si", "2b", "1/3", "2/3", 0.5874], ["Se", "2b", "1/3", "2/3", 0.2191], ["Se", "6c", 0.0899, 0.2516, 0.4855], ["Se", "6c", 0.1079, 0.5837, 0.7292]], "relaxed_in": "r²SCAN+rVV10", "starting_structure": "a calculated one from the Materials Project"}, "ground_state": {"method": "r²SCAN+rVV10", "program": "our DFT code", "energy_above_hull_meV_per_atom": 0, "magnetic_order": "none"}, "notes_on_the_results": {"notes": ["VASP then ran HSE06 on six of the defect's structures and on the perfect cell, with the atoms held. Those are the states that were stable in r²SCAN or might become so, with any other spin that lay lowest in PBEsol but that neither of the two could hold, and the hybrid hasn't tested any other charge. The valence-band top is the perfect cell's highest level, moved by r²SCAN's step from its k-point to the true top, and the gap of 2.3 eV is HSE06's by our DFT code.", "A carrier is widely spread in the hybrid. In so small a cell its exchange with itself and the size correction then make its level too deep, so that isn't settled.", "A charge of +1 isn't counted, since its last carriers are probably the band's own, which only so small a cell holds near the defect.", "As the Fermi level rises through the gap, the defect's charge seems to go from +1 to 0, then −1, then −2, then −3. (+1/0) isn't settled, and came out 0.07 eV above the valence-band top and 2.20 eV below the conduction-band bottom. (0/−1) lies 0.32 eV above the valence-band top and 1.96 eV below the conduction-band bottom. (−1/−2) lies 0.79 eV above the valence-band top and 1.49 eV below the conduction-band bottom. (−2/−3) lies 1.34 eV above the valence-band top and 0.93 eV below the conduction-band bottom.", "Counting from the valence-band top, the study from r²SCAN+rVV10's energies, in the same gap, has (0/−1) at 0.52 eV; (−1/−2) unsettled at 0.91 eV; (−2/−3) at 1.40 eV. That study's energy at a charge of −2 isn't plain r²SCAN's, whose self-interaction tends to spread a carrier. The trapped hole's energy is taken from its orbital, as calculated in the same structure without that carrier. Not all of that study's levels are settled.", "At a charge of −3, it has 4 Se at 2.41 to 2.46 Å, where Si had 4 Se at 2.25 to 2.29 Å. At a charge of −2, with one unpaired electron and 61% of the atoms' spin on one Cu and one Se, it has 4 Se at 2.36 to 2.43 Å, where Si had 4 Se at 2.25 to 2.29 Å. At a charge of −1, with two unpaired electrons and 77% of the atoms' spin on one Cu and four Se, it has 4 Se at 2.36 to 2.39 Å, where Si had 4 Se at 2.25 to 2.29 Å. At a charge of 0, with one unpaired electron and 65% of the atoms' spin on three Se and one Cu, it has 4 Se at 2.35 to 2.38 Å, where Si had 4 Se at 2.25 to 2.29 Å. At a charge of +1, it has 4 Se at 2.33 to 2.37 Å, where Si had 4 Se at 2.25 to 2.29 Å.", "At a charge of +1 a carrier has a wide orbital, which in so small a cell gains up to 0.11 eV too much by exchange with itself, so it may be bound that much less. With self-interaction taken out, the study in r²SCAN traps a hole 1.40 eV from the valence-band top, at a charge of −2. Methods can differ by half an eV or more on such a carrier, even on one structure.", "Where Cu has a partly filled d or f shell, its levels are less sure, since its structures and spins come from semilocal functionals, and a hybrid too can misplace such a shell. Much of the conduction-band bottom lies on La, whose 4f levels r²SCAN+rVV10 misplaces, so the defect's levels are less sure than usual."]}, "run_times": {"this_property": ["Our DFT code, r²SCAN single point (24 atoms, 36 k-points): 43 s on 4 vCPUs (AMD EPYC).", "Our DFT code, r²SCAN single point (24 atoms, 96 k-points): 17 s on 16 vCPUs (AMD EPYC).", "Our DFT code, r²SCAN single point with band energies, 2 runs (24 atoms, 36 k-points): 35 s (bands at 37 k-points) and 36 s (bands at 27 k-points) on 16 vCPUs (AMD EPYC).", "Our DFT code, HSE06 single point with band energies (24 atoms, 36 k-points, bands at 3 k-points): 6.8 min on 32 vCPUs (AMD EPYC).", "Our DFT code, r²SCAN single point with band energies (24 atoms, 45 k-points, bands at 4 k-points): 44 s on 4 vCPUs (AMD EPYC).", "Our DFT code, r²SCAN DFPT Γ-point phonons, permittivity and Born charges with their ground state (24 atoms, 45 k-points, further k-points of its own for the field's response): 3.4 min on 16 vCPUs (AMD EPYC).", "pydefect, finite-size charge corrections, 36 runs: 2 to 3 s each on 4 vCPUs (AMD EPYC), summing to 84 s.", "Its runs, timed or not, include those on the perfect crystal, and the semilocal search for the defect's structures."]}}